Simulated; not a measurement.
{"formula": "Rb2MnTe2", "space_group": "Ibam", "property": "orbital make-up of the electronic states", "method": {"name": "r²SCAN+rVV10, with Löwdin's projections of the states", "program": "our DFT code", "known_error": "In our tests on 61 crystals, our DFT code and VASP agreed within 0.05 eV on a centre and 1 point on a share nine times in ten, but another choice of orbitals often changes a share by 10 to 60% of itself, and typically moves a centre by 0.1 eV, or by 0.3 for an early metal's d and 0.7 for a metal's p."}, "notes": ["Our DFT code projects the states on free atoms' orbitals, made orthogonal by Löwdin's method, and our own script averages over energy, so counts and shares are approximate.", "A shell's centre is the mean energy of the middle 80% of its filled states, over all its element's atoms, and its marks are the means around their 10% and 90% points. Its count includes its share of the bonds, so a formally empty shell has one too.", "Energies are from the valence-band top, and states are counted down to −12 eV, or −17 for Rb 4p, Te 5s and Te 5p. A shell may have gaps between its marks, so its centre is a mean and needn't be a level. Weight in a distant band can pull a mark far out, and the centre too.", "The shares of the highest filled and the lowest empty state are means over any states that are degenerate with them. Those within 0.3 eV can differ, since a flatter band nearby can outweigh that state.", "The rest of the states lies in shells that aren't named, such as most elements' outer s, or in no orbital, as between the atoms. Most metals' empty p shells aren't projected on, so their neighbours' counts and shares take in part of that weight.", "These states are calculated without spin–orbit coupling, which would split Rb 4p and Te 5p.", "The remaining notes are on the crystal's structure and ground state.", "Without a U, the gap in r²SCAN+rVV10 of a compound with moments on an open d shell can be several times too narrow.", "With spin–orbit coupling a gap in r²SCAN+rVV10 is usually too narrow, so it needn't be nearer the real one than the gap without.", "r²SCAN+rVV10 can choose the wrong magnetic order, or give one to a crystal that really has none."], "structure": {"cell": {"a": 7.63, "b": 14.612, "c": 6.951}, "sites": [["Rb", "8j", 0.173, 0.3558, 0], ["Mn", "4a", 0, 0, 0.25], ["Te", "8j", 0.1921, 0.105, 0]], "relaxed_in": "r²SCAN+rVV10", "starting_structure": "a measured one from the Crystallography Open Database"}, "values": {"filled_shells": {"Rb 4p": {"electrons_per_atom": 6.0, "centre_eV": -11.07, "lower_mark_eV": -11.3, "upper_mark_eV": -10.8}, "Mn 3d": {"electrons_per_atom": 5.4, "centre_eV": -2.54, "lower_mark_eV": -3.1, "upper_mark_eV": -0.6}, "Te 5s": {"electrons_per_atom": 1.8, "centre_eV": -9.81, "lower_mark_eV": -10.7, "upper_mark_eV": -9.0}, "Te 5p": {"electrons_per_atom": 5.2, "centre_eV": -1.33, "lower_mark_eV": -3.0, "upper_mark_eV": -0.2}}, "shares_within_0.3_eV_of_the_valence_band_top_percent": {"Te 5p": 78, "Mn 3d": 17, "the rest": 4}, "shares_within_0.3_eV_of_the_conduction_band_bottom_percent": {"Mn 3d": 74, "Te 5p": 6, "Te 5s": 1, "the rest": 19}, "shares_of_the_highest_filled_state_percent": {"Te 5p": 82, "Mn 3d": 14, "the rest": 4}, "shares_of_the_lowest_empty_state_percent": {"Mn 3d": 66, "Te 5p": 2, "Te 5s": 1, "the rest": 31}}, "ground_state": {"method": "r²SCAN+rVV10", "program": "our DFT code", "energy_above_hull_meV_per_atom": 0, "magnetic_order": "antiferromagnetic"}, "notes_on_the_results": {"notes": ["The highest energy at which Rb 4p holds most of the states is −10.95 eV, and the next band begins 0.60 eV above that."]}, "run_times": {"this_property": ["Our DFT code, r²SCAN+rVV10 single point with density of states (10 atoms, 4×4×4 k-mesh, 9×9×9 k-mesh for the density of states, spin-polarised): 1.9 min on 16 vCPUs (AMD EPYC)."]}}